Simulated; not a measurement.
{"formula": "Zr3IrPt2Al3", "space_group": "P-62m", "property": "optical response and colour of a metal", "method": {"name": "r²SCAN", "program": "dft", "known_error": "In our tests on 21 metals, its reflectance near 633 nm missed the measured one by 4 percentage points in the median, but by 19 to 28 in copper, TiN and AuAl₂, and in an earlier test by 38 in VN."}, "notes": ["The spectrum is that of independent particles, without local fields or spin–orbit coupling. The free electrons' damping isn't calculated, but taken as 0.1 eV. The transitions between bands are smeared by 0.1 eV, and their lifetimes, which would smooth peaks and dips, are left out.", "A reflectance is a flat surface's at normal incidence, and the colour is that of its mirror reflection in daylight. They and ε are means over polarisations. The film is free-standing and has that mean ε, and the sunlight is AM1.5G. The sphere is far smaller than the wavelength, and a value for a range is a mean over photon energy. The dip is the lowest clear local minimum from 390 to 750 nm, and its place is only rough.", "The lowest plasmon is taken as the first energy at which ε₁ rises through zero with an ε₂ under 2, or under 5 if that zero is sharp. The strongest peak of energy loss can lie far higher. Over 8 eV ε₁ often grazes zero, so the plasmon can be many eV wide, and another zero could have counted. Its energy hasn't been tested against measurement."], "structure": {"cell": {"a": 6.664, "c": 4.127}, "sites": [["Zr", "3f", 0.4114, 0, 0], ["Ir", "1a", 0, 0, 0], ["Pt", "2d", "1/3", "2/3", 0.5], ["Al", "3g", 0.7576, 0, 0.5]], "relaxed_in": "r²SCAN", "starting_structure": "a calculated one from the Open Quantum Materials Database"}, "values": {"unscreened_plasma_energy_of_free_electrons_eV": 3.11, "least_unscreened_plasma_energy_over_polarisations_eV": 2.43, "polarisation_of_plasmon_and_onset": "along c", "lowest_plasmon_eV": 16.97, "interband_onset_eV": null, "reflectance_percent": {"450 nm": 47, "550 nm": 50, "633 nm": 52, "650 nm": 51}, "permittivity_at_633_nm": {"ε1": 2.5, "ε2": 19}, "dip_in_reflectance": {"wavelength_nm": 400, "reflectance_percent": 40}, "interband_ε2": {"0.5 eV": 57, "0.75 eV": 45, "1 eV": 42, "1.25 eV": 31, "1.5 eV": 22, "2 eV": 19, "3 eV": 12, "5 eV": 9.6}, "colour_CIELAB": {"L*": 76, "a*": 0, "b*": 4, "C*": 4}, "sunlight_absorbed_by_an_opaque_piece_percent": 44, "daylight_through_a_10_nm_film_percent": 25, "width_of_hyperbolic_range_eV": 0.0, "absorption_of_a_small_sphere_in_water_um2_per_um3": {"400 to 700 nm": 15, "700 to 1350 nm": 5.8}, "mean_interband_ε2_from_800_to_2500_nm": 39}, "ground_state": {"method": "r²SCAN", "program": "dft", "energy_above_hull_meV_per_atom": 0, "magnetic_order": "none"}, "notes_on_the_results": {"notes": ["The free electrons' plasma energy is 3.11 eV (2.4 across c and 4.1 along c). The plasmon is given for light polarised along c, where the crystal conducts best. That polarisation's ε₁ first rises through zero at 1.53 eV, but with an ε₂ of 11 that is too damped to count as a plasmon. The lowest zero that is sharp, or has little loss, is the plasmon at 16.97 eV.", "For light polarised along c, the ε₂ of the transitions between bands is already over 1 at 0.3 eV, the lowest energy that is looked at, so no onset is given. A clear window, in which it stays under 1 just above the plasmon, is looked for only where the plasmon lies under 5 eV.", "At 633 nm, by axis, ε is 4.5 + 21i across c and −1.6 + 16i along c.", "Between 0.5 and 5 eV, a small sphere of it in water absorbs with its most prominent peak at 3.96 eV, where its cross-section for each volume is 39 μm² per μm³ and ε is −0.39 + 8.2i for the polarisation that absorbs most. By 5 eV that cross-section has risen further, to 51. The sphere's plasmon needs ε₁ near −3.5 and a small ε₂.", "From 0.35 eV to 1.18 eV, ε₁ is negative for one polarisation and positive for another, and that is the widest of several such stretches. But to count as hyperbolic it has to be larger in size than ε₂ in both, and no such range is 0.05 eV wide. Within that stretch it comes nearest at 0.76 eV, where ε is 23 + 46i across c and −33 + 50i along c."]}, "run_times": {"this_property": ["r²SCAN single point with independent-particle optics (9 atoms, 539 k-points, 128 bands, k·p interpolation between the k-points): 98 s on 4 vCPUs (AMD EPYC)."]}}